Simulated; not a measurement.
{"formula": "DyVO3", "space_group": "Pnma", "property": "infrared spectrum", "method": {"name": "r²SCAN+U (U = 1 eV on V), from the harmonic vibrations at Γ and the Born charges, with those charges from Berry phases, and with the electronic permittivity in HSE06", "program": "our DFT code", "known_error": "In our tests of r²SCAN on 200 measured infrared and Raman lines of 41 crystals, half of the frequencies were within 1.6% and nine in ten within 7%, soft ones worst, but no intensity was compared with a measurement; none of those tests used our PAW files with 4f in the core or was on a magnet."}, "notes": ["In our tests HSE06's electronic permittivity was 5% below the measured one in MnO, and 7 to 25% below PBEsol+U's in four oxides.", "By symmetry, the optical modes are 7Ag + 5B1g + 7B2g + 5B3g, seen in Raman spectra alone; 9B1u + 7B2u + 9B3u, seen in infrared spectra alone; and 8Au, seen in neither.", "Only a few kinds of bond are examined in naming a mode's motion, so it may also stretch others.", "The lines are at their harmonic, transverse frequencies. Stability away from Γ wasn't calculated. Intensities are areas, averaged over directions and for a mole of the formula as it's written. A relative one has the largest as 100, and is null where symmetry forbids the line. Brackets give the direction of the field that is absorbed. Only the main shares of the kinetic energy are given.", "The remaining notes are on the crystal's structure and ground state.", "Dy is calculated as trivalent, with its 4f electrons held in the core, so their moment and levels are left out. Its PAW file is pslibrary's, regenerated with an added f projector that was set by agreement with VASP.", "In our tests on oxides, the gap in r²SCAN with a U missed measured ones by 0.5 eV on average, and was about as often too wide as too narrow.", "r²SCAN+U can choose the wrong magnetic order, or give one to a crystal that really has none."], "caution": "Some of these results are doubtful; see the notes after them.", "structure": {"cell": {"a": 5.682, "b": 7.523, "c": 5.259}, "sites": [["Dy", "4c", 0.072, 0.25, 0.48], ["V", "4a", 0, 0, 0], ["O", "4c", 0.4565, 0.25, 0.6148], ["O", "8d", 0.189, 0.5569, 0.6948]], "relaxed_in": "r²SCAN+U (U = 1 eV on V)", "starting_structure": "a calculated one from the Materials Project"}, "values": {"infrared_active_lines": 25, "strongest_line_cm-1": 456, "its_intensity_km_per_mol": 860, "total_intensity_km_per_mol": 4539, "highest_polar_longitudinal_frequency_cm-1": 707, "lines": [{"frequency_cm-1": 92, "symmetry": "Au", "relative_intensity": null, "raman_active": false, "kinetic_energy": "Dy 91%"}, {"frequency_cm-1": 109, "symmetry": "B3u (∥ a)", "relative_intensity": 1, "raman_active": false, "kinetic_energy": "Dy 85%"}, {"frequency_cm-1": 111, "symmetry": "B2g", "relative_intensity": null, "raman_active": true, "kinetic_energy": "Dy 97%"}, {"frequency_cm-1": 116, "symmetry": "Ag", "relative_intensity": null, "raman_active": true, "kinetic_energy": "Dy 98%"}, {"frequency_cm-1": 125, "symmetry": "B3g", "relative_intensity": null, "raman_active": true, "kinetic_energy": "Dy 96%"}, {"frequency_cm-1": 125, "symmetry": "B1u (∥ c)", "relative_intensity": 0, "raman_active": false, "kinetic_energy": "Dy 85%"}, {"frequency_cm-1": 136, "symmetry": "Ag", "relative_intensity": null, "raman_active": true, "kinetic_energy": "Dy 92%"}, {"frequency_cm-1": 143, "symmetry": "B1g", "relative_intensity": null, "raman_active": true, "kinetic_energy": "Dy 88%"}, {"frequency_cm-1": 166, "symmetry": "B2g", "relative_intensity": null, "raman_active": true, "kinetic_energy": "Dy 98%"}, {"frequency_cm-1": 166, "symmetry": "B2u (∥ b)", "relative_intensity": 26, "raman_active": false, "kinetic_energy": "O 46%, Dy 31%, V 24%"}, {"frequency_cm-1": 182, "symmetry": "Au", "relative_intensity": null, "raman_active": false, "kinetic_energy": "V 48%, O 46%"}, {"frequency_cm-1": 185, "symmetry": "B1u (∥ c)", "relative_intensity": 28, "raman_active": false, "kinetic_energy": "O 37%, Dy 34%, V 29%"}, {"frequency_cm-1": 196, "symmetry": "B2u (∥ b)", "relative_intensity": 0, "raman_active": false, "kinetic_energy": "V 73%, O 23%"}, {"frequency_cm-1": 208, "symmetry": "B3u (∥ a)", "relative_intensity": 11, "raman_active": false, "kinetic_energy": "V 43%, Dy 35%, O 22%"}, {"frequency_cm-1": 234, "symmetry": "Au", "relative_intensity": null, "raman_active": false, "kinetic_energy": "V 87%"}, {"frequency_cm-1": 263, "symmetry": "B1g", "relative_intensity": null, "raman_active": true, "kinetic_energy": "O 94%"}, {"frequency_cm-1": 272, "symmetry": "Au", "relative_intensity": null, "raman_active": false, "kinetic_energy": "O 66%, V 34%"}, {"frequency_cm-1": 282, "symmetry": "Ag", "relative_intensity": null, "raman_active": true, "kinetic_energy": "O 93%"}, {"frequency_cm-1": 284, "symmetry": "B3u (∥ a)", "relative_intensity": 1, "raman_active": false, "kinetic_energy": "V 63%, O 36%"}, {"frequency_cm-1": 311, "symmetry": "B1u (∥ c)", "relative_intensity": 9, "raman_active": false, "kinetic_energy": "V 78%, O 16%"}, {"frequency_cm-1": 319, "symmetry": "B3u (∥ a)", "relative_intensity": 0, "raman_active": false, "kinetic_energy": "O 48%, V 40%"}, {"frequency_cm-1": 321, "symmetry": "B3g", "relative_intensity": null, "raman_active": true, "kinetic_energy": "O 97%"}, {"frequency_cm-1": 322, "symmetry": "B2g", "relative_intensity": null, "raman_active": true, "kinetic_energy": "O 98%"}, {"frequency_cm-1": 326, "symmetry": "B1u (∥ c)", "relative_intensity": 16, "raman_active": false, "kinetic_energy": "O 69%, V 28%"}, {"frequency_cm-1": 328, "symmetry": "B2u (∥ b)", "relative_intensity": 59, "raman_active": false, "kinetic_energy": "V 66%, O 34%"}, {"frequency_cm-1": 339, "symmetry": "B2u (∥ b)", "relative_intensity": 5, "raman_active": false, "kinetic_energy": "V 79%, O 19%"}, {"frequency_cm-1": 343, "symmetry": "Ag", "relative_intensity": null, "raman_active": true, "kinetic_energy": "O 99%"}, {"frequency_cm-1": 354, "symmetry": "Au", "relative_intensity": null, "raman_active": false, "kinetic_energy": "V 87%"}, {"frequency_cm-1": 360, "symmetry": "B1u (∥ c)", "relative_intensity": 0, "raman_active": false, "kinetic_energy": "O 51%, V 43%"}, {"frequency_cm-1": 365, "symmetry": "B2g", "relative_intensity": null, "raman_active": true, "kinetic_energy": "O 98%"}, {"frequency_cm-1": 366, "symmetry": "B3u (∥ a)", "relative_intensity": 0, "raman_active": false, "kinetic_energy": "O 71%, V 26%"}, {"frequency_cm-1": 391, "symmetry": "B1g", "relative_intensity": null, "raman_active": true, "kinetic_energy": "O 96%"}, {"frequency_cm-1": 423, "symmetry": "B3u (∥ a)", "relative_intensity": 85, "raman_active": false, "kinetic_energy": "O 57%, V 42%"}, {"frequency_cm-1": 426, "symmetry": "Au", "relative_intensity": null, "raman_active": false, "kinetic_energy": "O 80%, V 19%"}, {"frequency_cm-1": 426, "symmetry": "Ag", "relative_intensity": null, "raman_active": true, "kinetic_energy": "O 98%"}, {"frequency_cm-1": 427, "symmetry": "B1u (∥ c)", "relative_intensity": 9, "raman_active": false, "kinetic_energy": "V 57%, O 42%", "motion": "stretches V–O"}, {"frequency_cm-1": 443, "symmetry": "B2u (∥ b)", "relative_intensity": 46, "raman_active": false, "kinetic_energy": "O 77%, V 22%", "motion": "stretches V–O"}, {"frequency_cm-1": 456, "symmetry": "B1u (∥ c)", "relative_intensity": 100, "raman_active": false, "kinetic_energy": "O 74%, V 25%", "motion": "stretches V–O"}, {"frequency_cm-1": 458, "symmetry": "B3u (∥ a)", "relative_intensity": 37, "raman_active": false, "kinetic_energy": "O 72%, V 27%", "motion": "stretches V–O"}, {"frequency_cm-1": 467, "symmetry": "B3g", "relative_intensity": null, "raman_active": true, "kinetic_energy": "O 100%"}, {"frequency_cm-1": 497, "symmetry": "B2u (∥ b)", "relative_intensity": 0, "raman_active": false, "kinetic_energy": "O 90%", "motion": "stretches V–O"}, {"frequency_cm-1": 498, "symmetry": "Ag", "relative_intensity": null, "raman_active": true, "kinetic_energy": "O 100%"}, {"frequency_cm-1": 499, "symmetry": "B2g", "relative_intensity": null, "raman_active": true, "kinetic_energy": "O 99%"}, {"frequency_cm-1": 520, "symmetry": "Au", "relative_intensity": null, "raman_active": false, "kinetic_energy": "O 87%", "motion": "stretches V–O"}, {"frequency_cm-1": 527, "symmetry": "B3g", "relative_intensity": null, "raman_active": true, "kinetic_energy": "O 100%", "motion": "stretches V–O"}, {"frequency_cm-1": 529, "symmetry": "Au", "relative_intensity": null, "raman_active": false, "kinetic_energy": "O 91%", "motion": "stretches V–O"}, {"frequency_cm-1": 530, "symmetry": "B1g", "relative_intensity": null, "raman_active": true, "kinetic_energy": "O 99%", "motion": "stretches V–O"}, {"frequency_cm-1": 532, "symmetry": "B3u (∥ a)", "relative_intensity": 24, "raman_active": false, "kinetic_energy": "O 94%", "motion": "stretches V–O"}, {"frequency_cm-1": 532, "symmetry": "B1u (∥ c)", "relative_intensity": 0, "raman_active": false, "kinetic_energy": "O 98%"}, {"frequency_cm-1": 546, "symmetry": "B2g", "relative_intensity": null, "raman_active": true, "kinetic_energy": "O 100%"}, {"frequency_cm-1": 547, "symmetry": "Ag", "relative_intensity": null, "raman_active": true, "kinetic_energy": "O 100%", "motion": "stretches V–O"}, {"frequency_cm-1": 548, "symmetry": "B2u (∥ b)", "relative_intensity": 45, "raman_active": false, "kinetic_energy": "O 93%", "motion": "stretches V–O"}, {"frequency_cm-1": 553, "symmetry": "B1u (∥ c)", "relative_intensity": 23, "raman_active": false, "kinetic_energy": "O 91%", "motion": "stretches V–O"}, {"frequency_cm-1": 569, "symmetry": "B3u (∥ a)", "relative_intensity": 0, "raman_active": false, "kinetic_energy": "O 77%, V 23%"}, {"frequency_cm-1": 637, "symmetry": "B2g", "relative_intensity": null, "raman_active": true, "kinetic_energy": "O 100%", "motion": "stretches V–O"}, {"frequency_cm-1": 663, "symmetry": "B1g", "relative_intensity": null, "raman_active": true, "kinetic_energy": "O 99%", "motion": "stretches V–O"}, {"frequency_cm-1": 665, "symmetry": "B3g", "relative_intensity": null, "raman_active": true, "kinetic_energy": "O 100%", "motion": "stretches V–O"}]}, "ground_state": {"method": "r²SCAN+U", "program": "our DFT code", "energy_above_hull_meV_per_atom": 0, "magnetic_order_without_4f_moments": "ferromagnetic"}, "notes_on_the_results": {"notes": ["The second strongest line, at 423 cm⁻¹, is 85% as strong as the strongest, so a small error could make them change places.", "The Born charges, as means over directions and each element's atoms, are 3.89 for Dy, 3.49 for V and −2.46 for O. A line's dipole needn't follow from the mean Born charges, since their principal values run from 2.43 to 4.20 for V and from −3.37 to −1.54 for O."]}, "run_times": {"this_property": ["Our DFT code, r²SCAN+U finite-difference Γ-point phonons with their ground state (20 atoms, 96 k-points, spin-polarised): 9.4 min on 16 vCPUs (AMD EPYC).", "Our DFT code, r²SCAN+U single point with Berry-phase polarisation, 18 runs (20 atoms, 245 k-points, spin-polarised): 18 s to 1.9 min each on 16 vCPUs, summing to 20 min.", "Our DFT code, HSE06 single point (20 atoms, 36 k-points, spin-polarised): 6.5 min on 16 vCPUs (AMD EPYC).", "Our DFT code, HSE06 DFPT permittivity and Born charges with their ground state (20 atoms, 36 k-points, spin-polarised): 29 min on 32 vCPUs (Intel Xeon).", "Together these used 25 vCPU-hours."]}}